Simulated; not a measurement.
{"formula": "Co2O(PO4)", "space_group": "C2/c", "property": "Bader charges", "method": {"name": "r²SCAN+U (U = 2.3 eV on Co), with Bader's analysis of the density", "program": "our DFT code", "known_error": "In our tests on over 100 crystals, our DFT code's and VASP's mean charges of an element differed by 0.01 e in the median, and by about 0.3 e at most, in perchlorates, where our DFT code's match a calculation with all the electrons."}, "notes": ["Sites are numbered by element in the order of the structure's list, and are given only where an element's atoms differ by 0.05 e or more.", "A Bader charge is not an oxidation state: in a salt it's usually smaller, and in an alloy it also counts how the atoms share the space.", "Our own script averages the atoms' charges, and gives any maximum of the density on a bond between two like atoms of a non-metal or metalloid to those atoms.", "The remaining notes are on the crystal's structure and ground state.", "In our tests on oxides, the gap in r²SCAN with a U missed measured ones by 0.5 eV on average, and was about as often too wide as too narrow.", "r²SCAN+U can choose the wrong magnetic order, or give one to a crystal that really has none."], "values": {"mean_charges_e": {"Co": 1.63, "P": 3.9, "O": -1.43}, "charges_of_unlike_sites_e": {"Co1": 1.78, "Co2": 1.48, "O1": -1.14, "O2": -1.51, "O3": -1.5}, "mean_basin_volumes_Å3": {"Co": 8.4, "P": 2.8, "O": 13.4}}, "structure": {"cell": {"a": 7.55, "b": 7.575, "c": 6.999, "beta": 120.05}, "sites": [["Co", "4a", 0, 0, 0], ["Co", "4c", 0.25, 0.25, 0], ["P", "4e", 0, 0.381, 0.25], ["O", "4e", 0, 0.9049, 0.25], ["O", "8f", 0.0322, 0.2614, 0.0927], ["O", "8f", 0.1878, 0.4978, 0.8664]], "relaxed_in": "r²SCAN+U (U = 2.3 eV on Co)", "starting_structure": "a calculated one from the Materials Project"}, "ground_state": {"method": "r²SCAN+U", "program": "our DFT code", "energy_above_hull_meV_per_atom": 20, "magnetic_order": "antiferromagnetic", "kind_of_order_is_decided_in_this_method": false}, "run_times": {"this_property": ["Our DFT code, r²SCAN+U single point with Bader charges (16 atoms, 243 k-points, spin-polarised): 48 s on 16 vCPUs (AMD EPYC)."]}}